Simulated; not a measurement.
{"formula": "Cs2Cu2PaS4", "space_group": "C2/m", "property": "electric field gradients and quadrupole couplings", "method": {"name": "r²SCAN+rVV10", "program": "dft", "known_error": "In our tests on 74 crystals, none a known magnet or with a U, 83 quadrupole couplings lay typically 10% from the measured ones, but small ones can be far off, and in four salts with nearly degenerate d orbitals Fe's Mössbauer splittings were mostly 1.6 to 3 times too large."}, "notes": ["The gradients are for atoms at rest. Vzz is the tensor's principal value of largest size. A coupling is the size of eQVzz/h, for the isotope's tabulated quadrupole moment Q (Stone, IAEA, INDC(NDS)-0833, 2021). A site's number counts its element's sites in the structure's order.", "Spin–orbit coupling is left out, which can move the gradients at and beside Pa. In our tests it moved some heavy elements' by next to nothing, and Bi's in Bi₂Se₃ by over half.", "The gradients are those of the magnetic state, whose order, uneven filling of the orbitals or slight distortion can give a site a gradient or an asymmetry that the structure's symmetry forbids. Where it makes a site's atoms differ, the largest is given. An NQR line leaves out the hyperfine field of that order, which would split it.", "The remaining notes are on the crystal's structure and ground state.", "Few compounds of Pa have been made, so a missing competing phase is likelier than usual.", "A partly filled 5f shell has several states in r²SCAN, and a calculation can end in one that is up to 0.1 eV per atom above the lowest, with another gap and another ranking of the magnetic orders.", "r²SCAN puts the filled 5f levels of protactinium too high and the empty ones too low, so the real gap may be much wider than r²SCAN's.", "The ground state's two gaps alone don't show whether spin–orbit coupling has inverted the bands.", "r²SCAN+rVV10 can choose the wrong magnetic order, or give one to a crystal that really has none."], "caution": "The crystal's structure or ground state is in some doubt; see the notes after the results.", "values": {"sites": {"Cs": {"Vzz_1e21_V_per_m2": -10.8, "asymmetry": 0.06, "isotope": "133Cs", "quadrupole_coupling_size_MHz": 0.899, "highest_NQR_line_MHz": 0.193}, "Cu": {"Vzz_1e21_V_per_m2": -1.53, "asymmetry": 0.8, "Vzz_axis": "along b", "isotope": "63Cu", "quadrupole_coupling_size_MHz": 8.14, "highest_NQR_line_MHz": 4.48}, "Pa": {"Vzz_1e21_V_per_m2": null}, "S1": {"Vzz_1e21_V_per_m2": -4.91, "asymmetry": 0.02, "isotope": "33S", "quadrupole_coupling_size_MHz": 8.24, "highest_NQR_line_MHz": 4.12}, "S2": {"Vzz_1e21_V_per_m2": 4.9, "asymmetry": 0.14, "isotope": "33S", "quadrupole_coupling_size_MHz": 8.22, "highest_NQR_line_MHz": 4.12}}}, "structure": {"cell": {"a": 14.501, "b": 3.926, "c": 8.135, "beta": 108.2}, "sites": [["Cs", "4i", 0.1393, 0, 0.5575], ["Cu", "4i", 0.3215, 0, 0.0197], ["Pa", "2a", 0, 0, 0], ["S", "4i", 0.1951, 0, 0.1497], ["S", "4i", 0.4755, 0, 0.221]], "relaxed_in": "r²SCAN+rVV10", "starting_structure": "a calculated one from the Alexandria database"}, "ground_state": {"method": "r²SCAN+rVV10", "program": "dft", "energy_above_hull_meV_per_atom": 0, "magnetic_order": "antiferromagnetic"}, "notes_on_the_results": {"notes": ["In 10²¹ V/m², Vzz comes out as +17.6 (asymmetry 0.69) at Pa. That isn't given as a value, since the f shell may be partly filled, and this calculation can't be relied on for which of its orbitals are filled.", "By Löwdin's projections, Cu's d orbitals hold 9.76 electrons, and dxy + dx²−y² − (dxz + dyz)/2 − dz² is −0.02, with z along the axis of Vzz. These counts move charge from anions to cations, so they compare only between sites with like neighbours, and to about 0.03 electron. A positive imbalance makes Vzz more positive, but uneven p orbitals, which aren't counted, often outweigh it.", "The remaining notes are on the crystal's structure and ground state.", "The ground state's moments on protactinium are the spins alone, without the orbital moments that spin–orbit coupling brings. The real moments on protactinium, and their order, may be quite different, or they may vanish."]}, "run_times": {"this_property": ["r²SCAN+rVV10 single point with electric field gradients (18 atoms, 240 k-points, spin-polarised): 2.2 min on 16 vCPUs (Intel Xeon).", "r²SCAN+rVV10 single point (18 atoms, 240 k-points, spin-polarised): 2.9 min on 16 vCPUs (Intel Xeon).", "Together these used 82 vCPU-minutes."]}}